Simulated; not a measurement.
{"material": "amorphous Co₆₅B₃₅", "nominal_atomic_percent": {"B": 35.0, "Co": 65.0}, "how_its_cells_were_made": "The learned potential PET-OMat-S 1.0 cooled 4 melts of about 100 atoms (starting temperature 2400 to 2600 K) at 66 to 71 K/ps, with its pressure corrected to DFT's, to 45% of their starting temperature, and then to 300 K in a few ps. VASP, in r²SCAN at one k-point, with collinear spin from a ferromagnetic start, then relaxed each glass's atoms and volume at 0 K. So fast a quench leaves more disorder than a real glass has, and the composition may really crystallise or unmix.", "cell": "Number 2 of 4. One cell's values scatter about the glass's.", "atoms_in_the_cell": {"B": 35, "Co": 65}, "structure": {"method": "A learned potential's quench, relaxed in r²SCAN by VASP.", "cubic_cell_side_angstrom": 9.584, "positions_angstrom": {"B": [[7.19, 6.73, 4.98], [2.52, 6.12, 8.76], [3.37, 0.25, 2.32], [3.25, 6.94, 0.64], [0.51, 6.82, 6.09], [2.52, 3.78, 6.71], [0.68, 6.62, 2.6], [5.26, 3.8, 7.98], [8.12, 9.02, 1.52], [3.57, 3.36, 8.37], [5.47, 9.13, 8.33], [0.84, 3.11, 6.92], [4.47, 6.58, 6.41], [8.14, 1.74, 8.61], [3.62, 3.27, 4.41], [4.8, 4.65, 4.04], [6.3, 9.09, 1.74], [0.59, 8.33, 5.05], [3.61, 7.58, 3.66], [0.56, 2.73, 3.71], [6.09, 5.08, 0.44], [3.9, 1.51, 1.1], [7.36, 1.53, 1.84], [7.16, 3.3, 5.62], [2.49, 4.22, 1.77], [1.44, 0.09, 2.32], [6.83, 4.01, 8.74], [9.54, 4.58, 0.13], [8.21, 7.48, 8.31], [6.11, 9.1, 5.0], [6.41, 3.0, 2.26], [1.21, 0.19, 8.23], [9.36, 4.39, 3.86], [3.45, 0.96, 6.26], [7.08, 6.28, 1.3]], "Co": [[0.12, 0.87, 4.46], [7.28, 7.38, 2.94], [5.8, 2.93, 4.2], [3.32, 9.29, 7.92], [0.41, 6.2, 8.25], [5.41, 1.29, 2.25], [1.5, 5.74, 0.99], [8.75, 3.81, 7.86], [8.18, 6.13, 6.67], [9.38, 1.15, 1.85], [9.39, 1.31, 7.07], [7.46, 0.2, 3.36], [5.8, 4.79, 6.06], [2.39, 7.12, 6.89], [4.17, 1.23, 4.38], [7.44, 4.84, 4.37], [2.35, 9.26, 4.04], [7.43, 1.28, 5.42], [1.92, 6.86, 4.39], [4.31, 7.31, 8.55], [4.28, 2.83, 6.37], [4.01, 8.44, 5.56], [5.05, 8.84, 3.33], [1.8, 4.37, 3.65], [1.62, 4.24, 8.46], [9.19, 6.41, 4.33], [0.02, 8.36, 7.19], [5.27, 6.59, 4.43], [6.66, 2.45, 7.39], [8.71, 5.31, 2.1], [3.52, 5.76, 2.75], [6.8, 8.0, 0.03], [7.97, 3.1, 0.63], [4.52, 1.56, 8.61], [5.97, 5.85, 8.09], [4.48, 9.15, 0.63], [3.39, 5.15, 5.28], [9.1, 3.11, 5.42], [2.01, 2.4, 5.29], [0.46, 2.2, 9.28], [1.73, 0.02, 6.19], [5.37, 0.55, 6.56], [6.66, 0.89, 0.08], [2.72, 2.84, 0.46], [8.15, 2.78, 3.2], [5.1, 7.08, 1.63], [9.14, 7.35, 0.85], [2.1, 0.53, 0.52], [3.75, 5.11, 7.56], [2.33, 7.88, 2.06], [6.16, 7.71, 6.63], [4.11, 3.37, 2.46], [5.48, 3.13, 0.47], [3.97, 5.05, 0.41], [8.12, 8.46, 5.27], [7.45, 9.52, 7.55], [2.25, 1.9, 7.7], [2.19, 1.91, 2.81], [7.9, 5.66, 9.24], [0.99, 4.94, 5.98], [0.59, 3.45, 1.73], [9.05, 9.49, 9.3], [6.01, 4.94, 2.44], [1.71, 7.95, 9.2], [0.02, 8.48, 3.05]]}}, "density": {"method": "The volume that VASP's r²SCAN gave after the learned potential's quench.", "known_error": "Against 31 measured amorphous metals it was 3% high on average, and its root-mean-square error in a change was 9%.", "g_per_cm3": 7.94}}